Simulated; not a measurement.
{"step": "AlH(CH3)2* → AlH(CH3)* + CH3*", "covered_by": "iPr-amd*, 2 in the cell, or 1.2 a nm²", "abbreviations": {"iPr-amd": "N,N'-diisopropylacetamidinate, C8H17N2"}, "face": "NiAl(110)", "about": "Part of a network of reactions for the thermal atomic layer deposition of NiAl on itself. The slab was cut from the crystal at rev-vdW-DF2's lattice (a = 2.881 Å), and is 6.2 Å thick, with its lowest 50% of atoms held and Al and Ni outermost. In rev-vdW-DF2 it had the lowest surface energy of 8 endings of 5 low-index faces that aren't polar, each in its smallest cell, at chemical potentials midway between those of the film's equilibria with its two neighbouring solids. In rev-vdW-DF2's tests of this slab with Cl, CO and an adatom, a finer k-mesh than the energies' moved an energy of adsorption by up to 0.02 eV (1.2%), a wider cell (where the site was the same) by 0.01 eV (1.1%), and more held layers by 0.04 eV (2.9%), where the percentages are of those energies' mean size.", "method": "Plane-wave PAW DFT in our DFT code. rev-vdW-DF2 made the structures and vibrations, from starts that learned potentials proposed, and r²SCAN+rVV10, optB88-vdW and RPBE are single points on those structures. optB88-vdW is close kin to rev-vdW-DF2, so their agreement shows little. RPBE has no dispersion, so it binds large fragments too weakly, to the slab and to each other. A star marks what is adsorbed. Energies are electronic, with no zero-point energy unless they say so. PET-MAD ran with D3 dispersion. The slab is Al56Ni56, with its lowest 56 atoms held, in a cell of 1.64 nm² by 25 Å, with a dipole correction. Its k-mesh is 2×2 shifted for structures and 3×3 for energies, which are extrapolated from a Gaussian smearing of 0.2 eV. Each energy had a search for lower electronic states. rev-vdW-DF2's also tested for a magnet, and the other methods have spin only where it found one. In a bond or a structure the slab's atoms are marked (s) and the layer's (l), and z is from the slab's highest atom under the layer alone. Atoms count as bonded within 1.22 times the sum of their covalent radii plus 0.1 Å, and hollows of different stacking aren't told apart. Wavenumbers are with the slab held still, so by the reduced mass the stretch of a bond to one of its atoms is too low, by up to about half where that atom is much the lighter. The layer is held still too, so the stretch of a heavy atom's bond to one of its light atoms can be several times too low. The layer's copies are spectators, and whatever the equation names is added to them. Every structure has that same count, which stay whole on the slab but are arranged anew, and its energy is taken against the layer alone, as its own search arranged it, which needn't be the lowest way. What is added can squeeze the spectators into the rest of a small cell, which can cost more than on a wide face at this coverage. Only a metal atom that is added, bare or in a complex, may bond to spectators, and not if one of its ligands is their like. Any other bond to one counts as another species, and so as another step. Whether such a layer would form, or last at a process's temperature, isn't tested here. Each reactant and product is at its lowest found, in a cell of its own with the whole layer. But AlH(CH3)2* was sought by landing the free molecule, so a lower form may lie behind a barrier. A path may pass through such a form, and the values still count from the given one.", "the_layer_alone_in_rev-vdW-DF2": {"copies_by_their_bonds": {"N to 1 Al (×2)": 2}}, "search": "The learned potential PET-MAD began 18 scans and 40 guesses with the bonds half made, tried tops in 64 further arrangements of the spectators, and refined the lowest. DFT tried 3 of its lowest paths, and a lower one may exist. Moves between sites, of the spectators too, are taken to be faster than the step.", "known_errors": ["Against 15 barriers of small molecules on Ru, Rh, Ir and NiAl, derived from measurements (three are those of functionals that match molecular beams, one of them RPBE), the mean absolute error was 0.41 eV (46% of the mean size) in rev-vdW-DF2, 0.50 (55%) in r²SCAN+rVV10, 0.35 (39%) in optB88-vdW and 0.16 (18%) in RPBE. On average rev-vdW-DF2 put the 7 from the gas 0.56 eV (77%) too low, the 5 splittings on the surface 0.29 eV (31%) too low and the 3 recombinations 0.28 eV (22%) too high. In rev-vdW-DF2, 29 differences between them of over 0.2 eV (0.87 on average) were 58% off, and 86% had the right sign. So rev-vdW-DF2 missed our pass mark (0.2 eV and 25%, with differences under 50% off and 85% right in sign). RPBE met it. Trends between faces are barely tested. No measured case had a halogen, a precursor or a large ligand, or was on Mo or a silicide.", "In all 26 whole reactions that were checked against tabulated enthalpies (of metal halides, carbonyls and RuO₄), all four methods put the way from the gaseous precursor to the film too far uphill, by a mean 1.6 to 1.9 eV a molecule (47% to 57% of the mean size). Their spread doesn't show this error, and how it's shared among the steps is unknown.", "That check is of clean faces. Among spectators only two values were checked, water's binding among O on Ru and CO's barrier to burning among O on Rh (with 0.44 of a layer, against the measured 0.5), and the mean absolute error was 0.18 eV (20% of the mean size) in rev-vdW-DF2, 0.33 (37%) in r²SCAN+rVV10, 0.18 (21%) in optB88-vdW and 0.27 (30%) in RPBE. These are too few for a pass.", "A lower arrangement may exist. A fragment that is no step's reactant has seldom had such a start.", "Of 161 random states and tops on covered faces, a search twice as long from another seed found one lower by over 0.1 eV for 29 (18%), by 1.12 eV at most, and only a higher one for 25. It found one for 1 of the 2 that had none.", "In 14 random cases with no spin in the narrower cells, VASP's r²SCAN+rVV10 gave the saddles' heights over their two ends within 0.008 eV of this program's on average (1.0% of their mean size), and 0.04 eV at worst."], "outcome": "The top is a saddle that was converged on DFT's forces, with a negative curvature along its mode. DFT relaxations from its two sides gave the structures before and after it. Those could stop at 0.05 eV/Å, so either may be a shelf and no true minimum.", "top_above_the_reactants_eV": {"covered": {"rev-vdW-DF2": 0.45, "r²SCAN+rVV10": 0.38, "optB88-vdW": 0.5, "RPBE": 0.6, "range": "0.22 eV, 46% of their mean size (0.12 eV without RPBE)"}, "clean": {"rev-vdW-DF2": 0.39, "r²SCAN+rVV10": 0.31, "optB88-vdW": 0.43, "RPBE": 0.53}}, "top_above_the_free_molecule_eV": {"covered": {"rev-vdW-DF2": -1.28, "r²SCAN+rVV10": -1.6, "optB88-vdW": -1.26, "RPBE": -0.02, "range": "1.58 eV, 152% of their mean size (0.34 eV without RPBE)", "signs": "too near zero to tell"}, "clean": {"rev-vdW-DF2": -1.4, "r²SCAN+rVV10": -1.78, "optB88-vdW": -1.29, "RPBE": -0.54}}, "top_above_the_products_eV": {"covered": {"rev-vdW-DF2": 0.21, "r²SCAN+rVV10": 0.3, "optB88-vdW": 0.14, "RPBE": 0.34, "range": "0.20 eV, 81% of their mean size (0.16 eV without RPBE)"}, "clean": {"rev-vdW-DF2": 0.11, "r²SCAN+rVV10": 0.2, "optB88-vdW": 0.04, "RPBE": 0.13}}, "reaction_energy_eV": {"covered": {"rev-vdW-DF2": 0.24, "r²SCAN+rVV10": 0.08, "optB88-vdW": 0.37, "RPBE": 0.26, "range": "0.29 eV, 122% of their mean size (0.29 eV without RPBE)", "signs": "agree"}, "clean": {"rev-vdW-DF2": 0.28, "r²SCAN+rVV10": 0.11, "optB88-vdW": 0.39, "RPBE": 0.39}}, "rise_of_the_top_from_the_clean_face_eV": {"rev-vdW-DF2": 0.12, "r²SCAN+rVV10": 0.18, "optB88-vdW": 0.03, "RPBE": 0.52, "range": "0.49 eV, 231% of their mean size (0.15 eV without RPBE)", "signs": "too near zero to tell"}, "entrance": "PET-MAD pressed the molecule through the layer onto the slab and lifted it off in several ways, and DFT relaxed only the highest point of the lowest one or two, with the height of its centre held and springs that keep its bonds from stretching far, which can raise it. A point whose layer then moved by over 0.8 Å is passed over, so the easiest way in may be lower. It lay 5.8 Å from the slab, and at -0.19 eV against the free molecule in rev-vdW-DF2. So no clear barrier over the gas was seen, but the potential may hide one further in. The layer moved by up to 0.5 Å in that relaxation, so a point further in may lie higher.", "rates": {"about": "By transition-state theory, at kT/h over the highest in free energy of the top and the two sides, with no tunnelling, diffusion or count of equivalent paths. Where two fragments meet, a constant is per site, and is to be multiplied by both coverages. The adsorbate's atoms vibrate harmonically on a rigid slab, with imaginary modes and those under 50 cm⁻¹ raised to that, which understates the entropy of what is loosely bound. They leave out the layer's own vibrations and the entropy of its arrangements.", "°C": [200, 300, 400], "forward": {"rev-vdW-DF2_zero_point_change_to_the_top_eV": 0.0, "rev-vdW-DF2_prefactor_over_the_top_at_300_°C_per_s": "1.1e+12", "log10_rate_constant_per_s": {"rev-vdW-DF2": [7.3, 8.1, 8.7], "r²SCAN+rVV10": [8.0, 8.7, 9.2], "optB88-vdW": [6.7, 7.6, 8.3], "RPBE": [5.7, 6.8, 7.6], "range": [2.3, 1.9, 1.6], "range_without_RPBE": [1.3, 1.1, 0.9]}}, "backward": {"rev-vdW-DF2_zero_point_change_to_the_top_eV": 0.02, "rev-vdW-DF2_prefactor_over_the_top_at_300_°C_per_s": "4.8e+12", "log10_rate_constant_per_s": {"rev-vdW-DF2": [10.2, 10.6, 10.9], "r²SCAN+rVV10": [9.3, 9.9, 10.3], "optB88-vdW": [11.0, 11.3, 11.5], "RPBE": [8.9, 9.5, 10.0], "range": [2.1, 1.8, 1.5], "range_without_RPBE": [1.7, 1.4, 1.2]}}, "from_the_gas": {"about": "Of an ideal gas that is trapped at every collision, and then either leaves or takes this step, on 15 sites a nm². It assumes a free way to where the path begins, which may be a ready hole in the layer, so the real chance may be orders of magnitude lower.", "collisions_per_site_and_s_at_10_Pa": [11000.0, 9600.0, 8900.0], "log10_chance_per_collision_if_the_way_in_is_free": {"rev-vdW-DF2": [0.0, 0.0, 0.0], "r²SCAN+rVV10": [0.0, 0.0, 0.0], "optB88-vdW": [0.0, 0.0, 0.0], "RPBE": [-6.1, -5.9, -5.8], "range": [6.1, 5.9, 5.8], "range_without_RPBE": [0.0, 0.0, 0.0]}}}, "in_rev-vdW-DF2": {"apart": {"AlH(CH3)2*": "Al to 2 Al and 2 Ni; H to 1 Ni", "AlH(CH3)*": "Al to 2 Al and 2 Ni; H to 1 Ni", "CH3*": "C to 1 Al and 2 Ni"}, "along_the_path": {"before": {"eV_against_the_top_on_the_structures_mesh": -0.44, "parting_Al1–C2_Å": 2.0, "bonded": "Al to 2 Al and 2 Ni; H to 1 Ni"}, "top": {"eV_against_the_top_on_the_structures_mesh": 0.0, "parting_Al1–C2_Å": 2.88, "bonded": "Al to 2 Al and 2 Ni; C to 1 Al; H to 1 Ni"}, "after": {"eV_against_the_top_on_the_structures_mesh": -0.06, "parting_Al1–C2_Å": 3.25, "bonded": "Al to 2 Al and 2 Ni; C to 1 Al and 1 Ni; H to 1 Ni"}}, "at_the_top": {"bonds_to_the_slab_Å": {"Al1–Ni(s)": [2.34, 2.42], "Al1–Al(s)": [2.77, 2.78], "C2–Al(s)": [2.08], "H10–Ni(s)": [1.56]}, "own_bonds_Å": {"Al1–C6": 1.97, "Al1–H10": 1.87}, "bader_charge_e": -0.09, "bader_charges_e": {"Al1": 1.79, "C2": -0.68, "C6": -0.71}, "work_function_eV": {"the_layer_alone": 3.48, "with_it": 3.45}, "wavenumbers_cm-1": "89i 78 109 125 145 161 183 238 248 378 408 557 624 628 635 646 878 1159 1165 1361 1373 1396 1398 1624 2833 2926 2928 3003 3008 3010", "to_the_nearest_spectators_Å": ["H3–H(l) 1.98", "H8–H(l) 2.60"], "structure_Å": "Al1 0.00 0.00 1.52; C2 1.19 -2.62 1.70; H3 2.09 -2.22 2.20; H4 0.30 -2.42 2.32; H5 1.31 -3.72 1.70; C6 0.06 0.18 3.48; H7 -0.70 -0.43 3.97; H8 -0.10 1.23 3.77; H9 1.05 -0.12 3.86; H10 -1.44 -1.15 1.22; Al(s) -1.25 1.66 -0.33; Al(s) 1.20 -1.80 -0.21; Ni(s) 1.13 0.73 -0.40; Ni(s) -1.32 -0.89 -0.31; H(l) 2.85 -3.14 3.79; H(l) 2.29 2.23 3.54"}}, "notes": ["Some of the clean face's values are from a cell of another width."], "run_times": ["a search for a fragment's layers with the learned potential PET-MAD (274 atoms): 4,321 s on 16 vCPUs (AMD EPYC).", "anneals by molecular dynamics, and relaxations with a learned potential, and not DFT (166 atoms): 145 s on one shared H100.", "relaxations with a learned potential, and not DFT (166 atoms): 3 s on one shared H100.", "rev-vdW-DF2 relaxation of a slab in our DFT code, 4 runs (166 atoms): 204 to 1,444 s each on 16 vCPUs (AMD EPYC, Intel Xeon).", "rev-vdW-DF2 single point on a slab in our DFT code, with a search for lower electronic states, 4 runs (166 to 176 atoms): 44 to 1,193 s each on 16 vCPUs (AMD EPYC, Intel Xeon).", "a search for a fragment's poses with the learned potential PET-MAD (122 atoms): 1,419 s on 16 vCPUs (AMD EPYC).", "a search for a step's saddles with the learned potential PET-MAD, 2 runs (122 to 176 atoms): 935 to 1,782 s each on 16 vCPUs (AMD EPYC, Intel Xeon).", "a search for a fragment's poses among spectators with the learned potential PET-MAD (176 atoms): 1,709 s on 16 vCPUs (AMD EPYC).", "rev-vdW-DF2 search for a saddle and its ends in our DFT code, with the learned potential PET-MAD choosing the steps (176 atoms): 2,166 s on 16 vCPUs (Intel Xeon).", "r²SCAN+rVV10 single point on a slab in our DFT code, with a search for lower electronic states, 2 runs (166 to 176 atoms): 332 to 416 s each on 16 vCPUs (AMD EPYC, Intel Xeon).", "optB88-vdW single point on a slab in our DFT code, with a search for lower electronic states, 2 runs (166 to 176 atoms): 57 to 163 s each on 16 vCPUs (AMD EPYC, Intel Xeon).", "RPBE single point on a slab in our DFT code, with a search for lower electronic states, 2 runs (166 to 176 atoms): 104 to 125 s each on 16 vCPUs (AMD EPYC, Intel Xeon).", "rev-vdW-DF2 force constants of an adsorbate by finite differences in our DFT code, 2 runs (176 atoms): 689 to 1,035 s each on 16 vCPUs (AMD EPYC)."]}